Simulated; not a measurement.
{"formula": "Rb2Sb2OF10", "space_group": "P2_1/c", "property": "Mössbauer parameters", "of": {"nucleus": "121Sb"}, "method": {"name": "r²SCAN", "program": "dft", "known_error": "In our tests its isomer shifts missed 16 measured ones by 0.5 mm/s on average, and its quadrupole couplings missed 83 measured ones of various elements, three of them Sb's, by 10% in the median."}, "notes": ["The parameters are for atoms at rest. Velocities are for the γ ray of 37.13 keV. The coupling is eQVzz, for the ground level's tabulated quadrupole moment Q of −543 mb (Stone, IAEA, INDC(NDS)-0833, 2021). A site's number counts its element's sites in the structure's order.", "The isomer shift is against InSb, from the density at the nucleus by a straight line that is fitted to the measured shifts of 16 sites. In our tests that line put InSb itself at +0.47 mm/s, and not at zero. How well it ranks similar crystals hasn't been tested.", "Spin–orbit coupling is left out, which can move the gradients at and beside Sb. In our tests it moved some heavy elements' by next to nothing, and Bi's in Bi₂Se₃ by over half.", "The remaining notes are on the crystal's structure and ground state.", "The gap of a halide in r²SCAN is typically 25 to 35% too narrow, by our tests."], "structure": {"cell": {"a": 7.993, "b": 15.183, "c": 10.815, "beta": 129.81}, "sites": [["Rb", "4e", 0.0393, 0.0438, 0.3334], ["Rb", "4e", 0.286, 0.1822, 0.0398], ["Sb", "4e", 0.1619, 0.7411, 0.9426], ["Sb", "4e", 0.4297, 0.5733, 0.6889], ["O", "4e", 0.1985, 0.6578, 0.5656], ["F", "4e", 0.0144, 0.682, 0.0043], ["F", "4e", 0.1111, 0.2107, 0.2391], ["F", "4e", 0.0987, 0.6416, 0.8115], ["F", "4e", 0.2611, 0.5017, 0.717], ["F", "4e", 0.287, 0.7022, 0.3612], ["F", "4e", 0.3155, 0.5044, 0.5014], ["F", "4e", 0.3413, 0.512, 0.1867], ["F", "4e", 0.381, 0.1333, 0.8319], ["F", "4e", 0.44, 0.1323, 0.6124], ["F", "4e", 0.4296, 0.6888, 0.1145]], "relaxed_in": "r²SCAN", "starting_structure": "a calculated one from the Materials Project"}, "values": {"sites": {"Sb1": {"isomer_shift_mm_per_s": 9.72, "quadrupole_coupling_mm_per_s": 2.46, "Vzz_1e21_V_per_m2": -5.6, "asymmetry": 0.61, "Vzz_axis": "along its bonds to F and O"}, "Sb2": {"isomer_shift_mm_per_s": 9.72, "quadrupole_coupling_mm_per_s": 2.55, "Vzz_1e21_V_per_m2": -5.81, "asymmetry": 0.44, "Vzz_axis": "along its bonds to F and O"}}, "mean_isomer_shift_mm_per_s": 9.72}, "ground_state": {"method": "r²SCAN", "program": "dft", "energy_above_hull_meV_per_atom": 0, "magnetic_order": "none"}, "notes_on_the_results": {"notes": ["By Löwdin's projections, Sb1's valence shell holds 0.89 s and 1.52 p electrons, of which the p orbital along the axis of Vzz holds 0.53 electrons, and the two across it 0.49 each on average; Sb2's valence shell holds 0.89 s and 1.51 p electrons, of which the p orbital along the axis of Vzz holds 0.53 electrons, and the two across it 0.49 each on average. These counts move charge from anions to cations, so they compare only between sites with like neighbours, and to about 0.03 electron. In our tests an imbalance of under 0.2 electron followed the gradient poorly. In a few test crystals an s electron was worth about −19 mm/s of shift, and a p electron +1."]}, "run_times": {"this_property": ["r²SCAN single point with electric field gradients (60 atoms, 48 k-points): 38 s on 16 vCPUs (AMD EPYC).", "r²SCAN single point (60 atoms, 48 k-points): 59 s on 16 vCPUs (AMD EPYC).", "Together these used 26 vCPU-minutes."]}}